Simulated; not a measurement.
{"material": "amorphous Al₀.₉Er₀.₁O₁.₅ on InAlAs₂", "family": "amorphous insulators on silicon, germanium and other cubic channels", "design": {"channel": "InAlAs2", "host": "Al", "guest": "Er", "share": 0.1, "nitrogen": 0}, "what": "one periodic stack of amorphous Al₀.₉Er₀.₁O₁.₅ and InAlAs₂(001), with two interfaces", "formula": "Al83Er7In24As40O111", "method": "A stack is periodic, with two abrupt interfaces on InAlAs₂(001), and has no native oxide, interlayer, hydrogen or fixed charge. Both of the channel's faces end in Al and In. The insulator has just enough extra anions to take the electrons of the faces' cut bonds. The channel is an unstrained, ordered cell of eight atoms, and not a random alloy. The insulator was melted and quenched between the faces by the learned potential PET-MAD, with every mass set to 25 u, under restraints that keep the channel whole, its back bonds free of anions, the anions apart and the film unpolarised. Then r²SCAN relaxed it for up to about eight steps at one k-point, with the channel's inner planes held, and lined up the two sides by the potentials at their atoms. The insulator's edges are medians over 6 cells of the glass alone, which PET-MAD quenched and r²SCAN relaxed. They are from PBE0 with 1/ε∞ of exact exchange, in one snapshot of PET-MAD's zero-point and 300 K vibrations. The channel's edges are HSE06's at r²SCAN's lattice, with the valence edge raised as spin–orbit coupling raises r²SCAN's. The code is our DFT code, but for the channel's lattice and spin–orbit shift and the glass's ε∞, which are VASP's.", "check_against_measurements": {"summary": "This method failed its check, against internal photoemission from one group on 12 channels and photoemission from seven groups on silicon. Between channels, a change in the insulator's conduction edge over the channel's valence edge was 0.68 eV off (root mean square), where 0.5 was allowed and predicting no change gives 0.70. A change of insulator was 0.69 eV off for electrons, against 0.64, and 0.87 for holes, against 0.92. Without silica, both were about twice as far off as predicting no change. Against internal photoemission, the conduction edges of insulators other than silica lay 0.5 eV too low on silicon, on average, and 0.5 eV too high on germanium. Barriers for holes were 0.7 eV too high on average, and Al₂O₃'s and HfO₂'s on silicon 0.9 to 2.3 eV too high. Nine of the alloy channels weren't compared, SiGe among them. The channel's gap, which the barrier for electrons subtracts, is unchecked, as are the density, the permittivity and the bonds.", "properties": {}}, "known_limit": "Where our DFT code holds a lanthanide's 4f shell in the core, it uses pslibrary's PAW files with an added f projector. That projector was set by agreement with VASP, so a repeat in VASP isn't wholly independent.", "caveats": ["The potential feels no long-range field, and it sets where the ions near the interface end up, and so the interface's dipole. Melting eight pairs again in r²SCAN moved their mean barriers by up to 0.7 eV, and the standard errors leave that out.", "A stack has a gap if r²SCAN gives it over 0.3 eV at its one k-point. The others are averaged in, and the mean is unsound if they are the majority.", "The learned potential treated Er as Y. DFT has Er with its 4f shell in the core, so the edges leave out any 4f levels.", "By our own rule, a cell is partly crystallised if its cations' strongest Bragg peak is over half a perfect crystal's. Glassy ones have 0.15 to 0.4 of it, and some lie between.", "The hybrid's gaps of these glasses can miss those of real films by about 2 eV either way. Silica's is 9.9 eV against a measured 8.9 (Afanas'ev and Stesmans, 2000)."], "against_photoemission": "This very pair wasn't compared. In the check's Al₂O₃ on InAlAs₂, the insulator's conduction edge over the channel's valence edge is 0.50 eV below one group's measured value, and the barrier for holes is 1.56 eV above what follows from that group's gap of the insulator. This design may miss by another amount.", "this_stack": {"electron_barrier_ev": 2.148, "hole_barrier_ev": 3.637, "r2scan_gap_at_one_k_point_ev": 1.383}, "mean_of_all_stacks": {"electron_barrier_ev": 2.057, "hole_barrier_ev": 3.732, "percent_with_a_gap": 100.0}, "partly_crystallised": false, "strongest_bragg_peak_of_the_cations": 0.119, "mean_atom_of_the_channel_faces": {"bonds_to_insulator_anions": 2.0, "bonds_to_insulator_cations": 0.312, "bonds_along_the_face": 0.0, "share_with_under_four_bonds": 0.062}, "largest_force_left_ev_angstrom": 0.041, "quench_ps": 13.8, "structure_from_learned_potential": {"lattice_angstrom": [[11.771, 0.0, 0.0], [0.0, 11.771, 0.0], [0.0, 0.0, 32.698]], "sites_fractional": [["Al", 0.023, 0.0411, 0.4561], ["In", 0.2534, 0.2702, 0.4471], ["Al", 0.9962, 0.5334, 0.4561], ["In", 0.2336, 0.7518, 0.4302], ["Al", 0.489, 0.0186, 0.4544], ["In", 0.6947, 0.2369, 0.4543], ["Al", 0.5039, 0.5169, 0.4452], ["In", 0.7382, 0.7358, 0.4461], ["As", 0.1035, 0.3898, 0.4086], ["As", 0.3897, 0.1405, 0.4045], ["As", 0.1005, 0.9013, 0.4025], ["As", 0.3939, 0.6367, 0.3989], ["As", 0.6052, 0.3771, 0.4015], ["As", 0.8749, 0.1389, 0.4136], ["As", 0.6084, 0.885, 0.4102], ["As", 0.887, 0.6321, 0.4008], ["Al", 0.9977, 0.2559, 0.3631], ["In", 0.2558, 0.0095, 0.36], ["Al", 0.0, 0.7558, 0.3586], ["In", 0.2469, 0.4982, 0.3605], ["Al", 0.5005, 0.2515, 0.357], ["In", 0.7535, 0.0035, 0.3636], ["Al", 0.5092, 0.7626, 0.3583], ["In", 0.7533, 0.501, 0.3596], ["As", 0.1142, 0.125, 0.315], ["As", 0.3858, 0.375, 0.315], ["As", 0.1142, 0.625, 0.315], ["As", 0.3858, 0.875, 0.315], ["As", 0.6142, 0.125, 0.315], ["As", 0.8858, 0.375, 0.315], ["As", 0.6142, 0.625, 0.315], ["As", 0.8858, 0.875, 0.315], ["Al", 0.0, 0.0, 0.27], ["In", 0.25, 0.25, 0.27], ["Al", 0.0, 0.5, 0.27], ["In", 0.25, 0.75, 0.27], ["Al", 0.5, 0.0, 0.27], ["In", 0.75, 0.25, 0.27], ["Al", 0.5, 0.5, 0.27], ["In", 0.75, 0.75, 0.27], ["As", 0.1142, 0.375, 0.225], ["As", 0.3858, 0.125, 0.225], ["As", 0.1142, 0.875, 0.225], ["As", 0.3858, 0.625, 0.225], ["As", 0.6142, 0.375, 0.225], ["As", 0.8858, 0.125, 0.225], ["As", 0.6142, 0.875, 0.225], ["As", 0.8858, 0.625, 0.225], ["Al", 0.0, 0.25, 0.18], ["In", 0.25, 0.0, 0.18], ["Al", 0.0, 0.75, 0.18], ["In", 0.25, 0.5, 0.18], ["Al", 0.5, 0.25, 0.18], ["In", 0.75, 0.0, 0.18], ["Al", 0.5, 0.75, 0.18], ["In", 0.75, 0.5, 0.18], ["As", 0.1142, 0.125, 0.135], ["As", 0.3858, 0.375, 0.135], ["As", 0.1142, 0.625, 0.135], ["As", 0.3858, 0.875, 0.135], ["As", 0.6142, 0.125, 0.135], ["As", 0.8858, 0.375, 0.135], ["As", 0.6142, 0.625, 0.135], ["As", 0.8858, 0.875, 0.135], ["Al", 0.0089, 0.9954, 0.0903], ["In", 0.2692, 0.2312, 0.0927], ["Al", 0.0071, 0.4957, 0.0895], ["In", 0.2624, 0.7413, 0.0855], ["Al", 0.5125, 0.9882, 0.0913], ["In", 0.7556, 0.2468, 0.0849], ["Al", 0.5072, 0.4949, 0.0865], ["In", 0.7615, 0.7358, 0.0909], ["As", 0.1518, 0.3796, 0.0544], ["As", 0.4009, 0.1077, 0.0467], ["As", 0.1336, 0.8846, 0.0439], ["As", 0.4036, 0.6138, 0.0344], ["As", 0.6145, 0.37, 0.0363], ["As", 0.9088, 0.1206, 0.0424], ["As", 0.6342, 0.8682, 0.0475], ["As", 0.891, 0.6137, 0.0429], ["Al", 0.0557, 0.2508, 0.0088], ["In", 0.2518, 0.0272, 0.9943], ["Al", 0.0184, 0.7487, 0.0055], ["In", 0.2934, 0.4391, 0.9954], ["Al", 0.4966, 0.2241, 0.9942], ["In", 0.8017, 0.9595, 0.0035], ["Al", 0.5464, 0.7359, 0.9972], ["In", 0.7433, 0.5103, 0.9907], ["O", 0.5005, 0.2325, 0.6725], ["O", 0.5196, 0.367, 0.8447], ["O", 0.8254, 0.7744, 0.9092], ["O", 0.9778, 0.9706, 0.4993], ["Al", 0.5345, 0.144, 0.536], ["O", 0.7477, 0.543, 0.5428], ["O", 0.4418, 0.5135, 0.9055], ["O", 0.7937, 0.5142, 0.6379], ["O", 0.3721, 0.2205, 0.6089], ["Er", 0.3417, 0.1273, 0.6778], ["O", 0.3804, 0.9555, 0.4807], ["O", 0.2047, 0.919, 0.8727], ["O", 0.0385, 0.5216, 0.5102], ["Al", 0.5167, 0.2497, 0.6196], ["O", 0.9611, 0.9894, 0.8979], ["Al", 0.1278, 0.6402, 0.5119], ["Al", 0.765, 0.7819, 0.8599], ["O", 0.8808, 0.9201, 0.7534], ["Al", 0.0127, 0.1312, 0.8968], ["Al", 0.3158, 0.1153, 0.7792], ["Al", 0.3429, 0.9633, 0.5321], ["Er", 0.6835, 0.3585, 0.8092], ["O", 0.6551, 0.9207, 0.6184], ["Al", 0.7561, 0.8373, 0.5891], ["Al", 0.2635, 0.0593, 0.8809], ["Al", 0.525, 0.3338, 0.7109], ["Al", 0.6295, 0.6292, 0.5613], ["Al", 0.2022, 0.897, 0.8162], ["O", 0.5889, 0.2703, 0.7538], ["Al", 0.6801, 0.5173, 0.7193], ["Al", 0.6457, 0.0671, 0.9278], ["Al", 0.8111, 0.9343, 0.7033], ["Al", 0.9484, 0.3901, 0.944], ["O", 0.8206, 0.5635, 0.7225], ["O", 0.1486, 0.7524, 0.833], ["O", 0.6669, 0.6746, 0.9709], ["Al", 0.9325, 0.4854, 0.7486], ["Al", 0.6795, 0.7948, 0.9346], ["Al", 0.95, 0.8569, 0.9225], ["Al", 0.9838, 0.6898, 0.6159], ["Al", 0.6459, 0.4866, 0.6382], ["Al", 0.0067, 0.2653, 0.5843], ["O", 0.9015, 0.3708, 0.5655], ["O", 0.4041, 0.2163, 0.8024], ["Al", 0.9644, 0.0335, 0.562], ["Al", 0.2062, 0.771, 0.8842], ["Al", 0.1491, 0.1753, 0.52], ["O", 0.2694, 0.0409, 0.8213], ["Er", 0.4899, 0.8558, 0.7545], ["O", 0.8048, 0.7827, 0.6977], ["O", 0.6435, 0.6173, 0.6818], ["O", 0.842, 0.744, 0.6187], ["O", 0.2134, 0.4471, 0.6589], ["O", 0.72, 0.9425, 0.9464], ["O", 0.1334, 0.1329, 0.4677], ["O", 0.8967, 0.0091, 0.6701], ["Al", 0.9582, 0.2793, 0.8083], ["O", 0.7988, 0.4099, 0.9312], ["Al", 0.2585, 0.2442, 0.9346], ["Er", 0.2521, 0.5687, 0.6076], ["Al", 0.5278, 0.1538, 0.7773], ["Al", 0.3153, 0.5132, 0.6931], ["O", 0.8614, 0.4749, 0.4794], ["Al", 0.8072, 0.2759, 0.8999], ["O", 0.8404, 0.3353, 0.8509], ["O", 0.0685, 0.784, 0.7219], ["Al", 0.0835, 0.637, 0.8104], ["O", 0.6853, 0.5072, 0.8551], ["Al", 0.9057, 0.5008, 0.5353], ["Al", 0.2986, 0.4912, 0.8981], ["O", 0.3289, 0.0017, 0.9341], ["O", 0.3292, 0.4358, 0.5693], ["O", 0.6644, 0.7683, 0.5559], ["O", 0.4326, 0.6644, 0.7523], ["O", 0.6624, 0.9632, 0.7094], ["O", 0.0884, 0.961, 0.5793], ["O", 0.9939, 0.6197, 0.7658], ["Al", 0.4391, 0.9071, 0.9207], ["Al", 0.0708, 0.639, 0.7119], ["Al", 0.8184, 0.6567, 0.6694], ["O", 0.3491, 0.1992, 0.8881], ["Al", 0.5171, 0.6711, 0.6586], ["O", 0.6372, 0.4079, 0.6858], ["Al", 0.9316, 0.8392, 0.5175], ["O", 0.2493, 0.2848, 0.5104], ["Al", 0.9073, 0.4585, 0.6113], ["Al", 0.5646, 0.3887, 0.5477], ["O", 0.6275, 0.7595, 0.8833], ["Al", 0.6124, 0.9787, 0.8422], ["Al", 0.7194, 0.4911, 0.4926], ["O", 0.992, 0.1284, 0.6099], ["Er", 0.8222, 0.7375, 0.7634], ["O", 0.7535, 0.9184, 0.8387], ["O", 0.1199, 0.6419, 0.4579], ["O", 0.6591, 0.3568, 0.5054], ["O", 0.599, 0.1511, 0.5872], ["O", 0.5835, 0.137, 0.9677], ["Al", 0.5465, 0.0131, 0.5998], ["O", 0.4658, 0.2761, 0.539], ["O", 0.0668, 0.7642, 0.9119], ["Al", 0.0917, 0.6235, 0.9319], ["O", 0.2817, 0.4063, 0.8512], ["O", 0.9918, 0.5175, 0.921], ["Al", 0.3128, 0.2865, 0.5636], ["O", 0.582, 0.6093, 0.6123], ["O", 0.3791, 0.7969, 0.8882], ["O", 0.6211, 0.5, 0.7671], ["O", 0.8506, 0.7432, 0.4925], ["O", 0.2476, 0.0776, 0.5461], ["O", 0.52, 0.5341, 0.5389], ["O", 0.1287, 0.7232, 0.6077], ["O", 0.5165, 0.8746, 0.8216], ["Al", 0.5392, 0.5044, 0.8663], ["O", 0.0762, 0.0332, 0.7159], ["O", 0.6394, 0.7359, 0.7704], ["O", 0.8464, 0.6898, 0.8302], ["O", 0.5216, 0.8267, 0.9552], ["O", 0.971, 0.3619, 0.9935], ["O", 0.5797, 0.114, 0.4846], ["O", 0.474, 0.013, 0.6464], ["Al", 0.0257, 0.0871, 0.6665], ["O", 0.1616, 0.2444, 0.5788], ["O", 0.9578, 0.1643, 0.7712], ["O", 0.2949, 0.8247, 0.7773], ["O", 0.6326, 0.5817, 0.4631], ["O", 0.8636, 0.9158, 0.5612], ["O", 0.2143, 0.5704, 0.7928], ["O", 0.2193, 0.6193, 0.9016], ["O", 0.8666, 0.3864, 0.7789], ["Er", 0.9153, 0.0182, 0.8162], ["O", 0.1669, 0.1868, 0.9798], ["O", 0.2922, 0.8466, 0.5572], ["O", 0.5491, 0.9905, 0.8933], ["O", 0.3863, 0.5977, 0.654], ["Al", 0.5483, 0.6224, 0.7823], ["O", 0.9616, 0.5734, 0.5823], ["O", 0.2364, 0.1694, 0.7395], ["O", 0.0633, 0.7672, 0.5314], ["O", 0.622, 0.0989, 0.8117], ["O", 0.4757, 0.0113, 0.5525], ["O", 0.1855, 0.0747, 0.6468], ["O", 0.0712, 0.9371, 0.7937], ["O", 0.1054, 0.6487, 0.9832], ["O", 0.9346, 0.8484, 0.977], ["Er", 0.867, 0.5255, 0.8674], ["Al", 0.2866, 0.6771, 0.7626], ["O", 0.724, 0.1588, 0.8975], ["O", 0.2284, 0.3991, 0.9339], ["O", 0.4953, 0.624, 0.8329], ["O", 0.4051, 0.4177, 0.7154], ["O", 0.0585, 0.2342, 0.6911], ["Al", 0.166, 0.0902, 0.5951], ["O", 0.2254, 0.6204, 0.7155], ["O", 0.3943, 0.4682, 0.4755], ["Al", 0.0831, 0.1707, 0.7406], ["O", 0.5903, 0.378, 0.6024], ["Al", 0.0864, 0.3743, 0.6752], ["O", 0.4356, 0.055, 0.7497], ["Al", 0.1538, 0.8296, 0.5706], ["Al", 0.1666, 0.4393, 0.8178], ["Al", 0.3906, 0.293, 0.8485], ["O", 0.0396, 0.4708, 0.7124], ["Al", 0.0349, 0.9125, 0.7418], ["O", 0.0455, 0.5172, 0.8389], ["Al", 0.5828, 0.9236, 0.6681], ["O", 0.0969, 0.3293, 0.7934], ["O", 0.9791, 0.167, 0.8464], ["Al", 0.3679, 0.515, 0.5249], ["O", 0.5037, 0.8042, 0.6806], ["O", 0.9463, 0.2503, 0.9212], ["Al", 0.4944, 0.7598, 0.8566], ["O", 0.3766, 0.2842, 0.9713], ["O", 0.1582, 0.1471, 0.9041], ["O", 0.2595, 0.6153, 0.5346], ["O", 0.01, 0.3667, 0.6291], ["O", 0.002, 0.1673, 0.537], ["O", 0.978, 0.6353, 0.6658]]}, "structure_after_r2scan": {"lattice_angstrom": [[11.771, 0.0, 0.0], [0.0, 11.771, 0.0], [0.0, 0.0, 32.698]], "sites_fractional": [["Al", 0.0034, 0.0233, 0.4516], ["In", 0.2303, 0.2474, 0.4473], ["Al", 0.987, 0.5302, 0.4599], ["In", 0.2272, 0.7489, 0.4329], ["Al", 0.4823, 0.0047, 0.4555], ["In", 0.6824, 0.2281, 0.4563], ["Al", 0.4943, 0.5147, 0.4483], ["In", 0.735, 0.7269, 0.4522], ["As", 0.0962, 0.386, 0.4102], ["As", 0.3834, 0.1325, 0.4064], ["As", 0.098, 0.8933, 0.4001], ["As", 0.3878, 0.6349, 0.4008], ["As", 0.5976, 0.3739, 0.4039], ["As", 0.8646, 0.1398, 0.4123], ["As", 0.6083, 0.8762, 0.4124], ["As", 0.8813, 0.6291, 0.4034], ["Al", 0.9929, 0.2544, 0.3631], ["In", 0.2533, 0.0043, 0.3595], ["Al", 0.995, 0.749, 0.3587], ["In", 0.2432, 0.4941, 0.3619], ["Al", 0.4951, 0.2472, 0.3584], ["In", 0.7488, 0.9992, 0.3638], ["Al", 0.5059, 0.7586, 0.3594], ["In", 0.7492, 0.4963, 0.3611], ["As", 0.1142, 0.125, 0.315], ["As", 0.3858, 0.375, 0.315], ["As", 0.1142, 0.625, 0.315], ["As", 0.3858, 0.875, 0.315], ["As", 0.6142, 0.125, 0.315], ["As", 0.8858, 0.375, 0.315], ["As", 0.6142, 0.625, 0.315], ["As", 0.8858, 0.875, 0.315], ["Al", 0.0, 0.0, 0.27], ["In", 0.25, 0.25, 0.27], ["Al", 0.0, 0.5, 0.27], ["In", 0.25, 0.75, 0.27], ["Al", 0.5, 0.0, 0.27], ["In", 0.75, 0.25, 0.27], ["Al", 0.5, 0.5, 0.27], ["In", 0.75, 0.75, 0.27], ["As", 0.1142, 0.375, 0.225], ["As", 0.3858, 0.125, 0.225], ["As", 0.1142, 0.875, 0.225], ["As", 0.3858, 0.625, 0.225], ["As", 0.6142, 0.375, 0.225], ["As", 0.8858, 0.125, 0.225], ["As", 0.6142, 0.875, 0.225], ["As", 0.8858, 0.625, 0.225], ["Al", 0.0, 0.25, 0.18], ["In", 0.25, 0.0, 0.18], ["Al", 0.0, 0.75, 0.18], ["In", 0.25, 0.5, 0.18], ["Al", 0.5, 0.25, 0.18], ["In", 0.75, 0.0, 0.18], ["Al", 0.5, 0.75, 0.18], ["In", 0.75, 0.5, 0.18], ["As", 0.1142, 0.125, 0.135], ["As", 0.3858, 0.375, 0.135], ["As", 0.1142, 0.625, 0.135], ["As", 0.3858, 0.875, 0.135], ["As", 0.6142, 0.125, 0.135], ["As", 0.8858, 0.375, 0.135], ["As", 0.6142, 0.625, 0.135], ["As", 0.8858, 0.875, 0.135], ["Al", 0.0061, 0.9956, 0.0903], ["In", 0.2656, 0.2346, 0.0931], ["Al", 0.0035, 0.4973, 0.0893], ["In", 0.2596, 0.7417, 0.0863], ["Al", 0.5087, 0.9909, 0.0912], ["In", 0.7528, 0.2478, 0.0852], ["Al", 0.5042, 0.495, 0.0867], ["In", 0.7574, 0.7391, 0.0911], ["As", 0.1446, 0.3791, 0.0543], ["As", 0.3912, 0.1065, 0.0472], ["As", 0.1263, 0.8796, 0.0441], ["As", 0.3933, 0.6111, 0.0356], ["As", 0.606, 0.3654, 0.037], ["As", 0.9, 0.1171, 0.0428], ["As", 0.625, 0.8675, 0.0478], ["As", 0.8811, 0.6114, 0.0433], ["Al", 0.0442, 0.2491, 0.0103], ["In", 0.24, 0.0249, 0.9958], ["Al", 0.0067, 0.7452, 0.006], ["In", 0.2834, 0.4374, 0.9956], ["Al", 0.4831, 0.2215, 0.9946], ["In", 0.7888, 0.9578, 0.0034], ["Al", 0.5329, 0.7346, 0.9991], ["In", 0.7306, 0.5091, 0.9922], ["O", 0.4544, 0.2214, 0.6724], ["O", 0.4947, 0.3597, 0.8454], ["O", 0.805, 0.767, 0.91], ["O", 0.9444, 0.938, 0.4868], ["Al", 0.5181, 0.1305, 0.5378], ["O", 0.7374, 0.5283, 0.5472], ["O", 0.4213, 0.5047, 0.9072], ["O", 0.7724, 0.5002, 0.6404], ["O", 0.341, 0.1853, 0.6035], ["Er", 0.3259, 0.0946, 0.6863], ["O", 0.3741, 0.9356, 0.4809], ["O", 0.1839, 0.9101, 0.8763], ["O", 0.0286, 0.52, 0.5142], ["Al", 0.4817, 0.2324, 0.6193], ["O", 0.9395, 0.9805, 0.8992], ["Al", 0.1184, 0.6386, 0.5152], ["Al", 0.7443, 0.7747, 0.8606], ["O", 0.8699, 0.8828, 0.7537], ["Al", 0.9893, 0.1225, 0.8975], ["Al", 0.2933, 0.103, 0.783], ["Al", 0.3344, 0.9457, 0.5321], ["Er", 0.6595, 0.3503, 0.8117], ["O", 0.6425, 0.9054, 0.6201], ["Al", 0.747, 0.8227, 0.5911], ["Al", 0.2421, 0.052, 0.8841], ["Al", 0.5008, 0.3163, 0.7106], ["Al", 0.6193, 0.6177, 0.564], ["Al", 0.1822, 0.8919, 0.8199], ["O", 0.5637, 0.2585, 0.7546], ["Al", 0.6525, 0.4892, 0.7213], ["Al", 0.6271, 0.0617, 0.9285], ["Al", 0.7986, 0.9063, 0.7034], ["Al", 0.928, 0.3817, 0.9456], ["O", 0.7912, 0.5428, 0.7218], ["O", 0.1247, 0.7476, 0.8341], ["O", 0.6528, 0.6732, 0.9729], ["Al", 0.9022, 0.4637, 0.7487], ["Al", 0.6604, 0.7905, 0.9354], ["Al", 0.9296, 0.8488, 0.9235], ["Al", 0.973, 0.676, 0.6195], ["Al", 0.6199, 0.4716, 0.6419], ["Al", 0.9878, 0.2449, 0.5873], ["O", 0.8907, 0.356, 0.5664], ["O", 0.3804, 0.2075, 0.8038], ["Al", 0.9545, 0.0197, 0.5771], ["Al", 0.1821, 0.7619, 0.8854], ["Al", 0.1259, 0.1495, 0.5214], ["O", 0.249, 0.035, 0.8263], ["Er", 0.4604, 0.84, 0.7573], ["O", 0.7735, 0.7565, 0.6986], ["O", 0.5926, 0.5807, 0.6862], ["O", 0.8304, 0.7267, 0.6209], ["O", 0.1922, 0.4225, 0.6604], ["O", 0.703, 0.9378, 0.9472], ["O", 0.1114, 0.1125, 0.4688], ["O", 0.8924, 0.9682, 0.6698], ["Al", 0.9316, 0.2673, 0.8092], ["O", 0.7797, 0.4038, 0.9321], ["Al", 0.2397, 0.2412, 0.9357], ["Er", 0.2235, 0.5467, 0.6087], ["Al", 0.5048, 0.1448, 0.7794], ["Al", 0.2951, 0.4956, 0.6924], ["O", 0.853, 0.4649, 0.4828], ["Al", 0.7876, 0.2714, 0.9002], ["O", 0.8215, 0.3336, 0.8516], ["O", 0.0869, 0.7496, 0.742], ["Al", 0.0506, 0.6381, 0.8093], ["O", 0.6639, 0.4945, 0.8575], ["Al", 0.8965, 0.4911, 0.5381], ["Al", 0.278, 0.486, 0.8987], ["O", 0.313, 0.9969, 0.9353], ["O", 0.3093, 0.4212, 0.5699], ["O", 0.6552, 0.7566, 0.5572], ["O", 0.3939, 0.6612, 0.7555], ["O", 0.6545, 0.9482, 0.7099], ["O", 0.0886, 0.9587, 0.5876], ["O", 0.9557, 0.6005, 0.766], ["Al", 0.4208, 0.8993, 0.9213], ["Al", 0.0528, 0.6108, 0.717], ["Al", 0.8079, 0.6357, 0.6706], ["O", 0.3251, 0.1973, 0.8897], ["Al", 0.4894, 0.6554, 0.6591], ["O", 0.6226, 0.3768, 0.6869], ["Al", 0.9213, 0.8272, 0.5188], ["O", 0.2216, 0.2663, 0.5105], ["Al", 0.8854, 0.4385, 0.6133], ["Al", 0.5465, 0.377, 0.5499], ["O", 0.6073, 0.7527, 0.8842], ["Al", 0.5918, 0.971, 0.8431], ["Al", 0.7102, 0.4794, 0.4961], ["O", 0.9544, 0.1208, 0.6177], ["Er", 0.7845, 0.7118, 0.7641], ["O", 0.7331, 0.9111, 0.8392], ["O", 0.1119, 0.6395, 0.4615], ["O", 0.6447, 0.347, 0.5088], ["O", 0.5759, 0.139, 0.5902], ["O", 0.568, 0.1297, 0.9695], ["Al", 0.5324, 0.9972, 0.6021], ["O", 0.4481, 0.2633, 0.5403], ["O", 0.0443, 0.7546, 0.9133], ["Al", 0.0717, 0.6148, 0.9332], ["O", 0.2569, 0.4046, 0.8515], ["O", 0.9693, 0.5109, 0.9232], ["Al", 0.2914, 0.2749, 0.5597], ["O", 0.5701, 0.6019, 0.6148], ["O", 0.3617, 0.7889, 0.8894], ["O", 0.5971, 0.4877, 0.7703], ["O", 0.8447, 0.7143, 0.5004], ["O", 0.2395, 0.0618, 0.544], ["O", 0.5067, 0.5238, 0.5433], ["O", 0.1161, 0.7118, 0.6114], ["O", 0.4966, 0.8669, 0.8226], ["Al", 0.5174, 0.4959, 0.8674], ["O", 0.0602, 0.0021, 0.7172], ["O", 0.6055, 0.7217, 0.7711], ["O", 0.8211, 0.6799, 0.8306], ["O", 0.5046, 0.8226, 0.9567], ["O", 0.9543, 0.3556, 0.995], ["O", 0.5676, 0.1028, 0.4871], ["O", 0.4608, 0.997, 0.6494], ["Al", 0.0118, 0.0637, 0.6669], ["O", 0.1422, 0.2277, 0.5801], ["O", 0.9389, 0.1464, 0.7727], ["O", 0.2749, 0.8295, 0.7795], ["O", 0.6243, 0.5743, 0.4679], ["O", 0.8611, 0.9021, 0.565], ["O", 0.1781, 0.5687, 0.7912], ["O", 0.1991, 0.6132, 0.9028], ["O", 0.833, 0.3628, 0.7771], ["Er", 0.8933, 0.0062, 0.8168], ["O", 0.1557, 0.1838, 0.9817], ["O", 0.2833, 0.838, 0.5617], ["O", 0.5311, 0.9831, 0.8945], ["O", 0.3588, 0.5816, 0.6515], ["Al", 0.5125, 0.6076, 0.7816], ["O", 0.9535, 0.5539, 0.5884], ["O", 0.2115, 0.1483, 0.7429], ["O", 0.0562, 0.7658, 0.5355], ["O", 0.5997, 0.0938, 0.8142], ["O", 0.4651, 0.9947, 0.5539], ["O", 0.1759, 0.0667, 0.6502], ["O", 0.0516, 0.9349, 0.7973], ["O", 0.0924, 0.6437, 0.984], ["O", 0.9198, 0.8442, 0.9784], ["Er", 0.8453, 0.5192, 0.8699], ["Al", 0.2422, 0.6839, 0.7598], ["O", 0.702, 0.1563, 0.8985], ["O", 0.2095, 0.3954, 0.9355], ["O", 0.473, 0.6138, 0.8341], ["O", 0.392, 0.4127, 0.7169], ["O", 0.036, 0.2093, 0.6937], ["Al", 0.1994, 0.0897, 0.5979], ["O", 0.2044, 0.5991, 0.7134], ["O", 0.3842, 0.4695, 0.4791], ["Al", 0.06, 0.14, 0.7411], ["O", 0.5577, 0.3645, 0.6056], ["Al", 0.0654, 0.3503, 0.6777], ["O", 0.4127, 0.044, 0.7517], ["Al", 0.1448, 0.8237, 0.576], ["Al", 0.1367, 0.4423, 0.82], ["Al", 0.3645, 0.2886, 0.849], ["O", 0.0152, 0.4494, 0.7143], ["Al", 0.0242, 0.8851, 0.7472], ["O", 0.018, 0.5231, 0.8416], ["Al", 0.5703, 0.9045, 0.6701], ["O", 0.0644, 0.33, 0.799], ["O", 0.946, 0.155, 0.8477], ["Al", 0.3559, 0.5114, 0.5285], ["O", 0.4854, 0.7885, 0.6826], ["O", 0.9252, 0.2428, 0.9223], ["Al", 0.4746, 0.7505, 0.857], ["O", 0.3629, 0.2829, 0.9722], ["O", 0.1346, 0.1392, 0.9063], ["O", 0.2462, 0.6086, 0.5402], ["O", 0.9854, 0.3466, 0.6327], ["O", 0.9839, 0.1357, 0.5423], ["O", 0.9653, 0.6321, 0.6716]]}, "definitions": "The barrier for holes is the channel's valence edge less the insulator's, and that for electrons is the insulator's conduction edge less the channel's. By our own rule, the glass's valence edge passes over one filled level for every 20 anions, which in oxides usually puts it 0.2 to 0.7 eV under the highest, and with nitrogen can put it further. Its conduction edge passes over up to as many empty levels that are spread over fewer than ten atoms.", "run_times": ["r²SCAN and HSE06 on the channel's crystal in our DFT code (8 atoms): 322 s on 16 vCPUs (Intel Xeon).", "melt, quench and vibrations of the glass with PET-MAD, 6 runs (120 atoms): 1,157 to 2,822 s each on 4 vCPUs (AMD EPYC, Intel Xeon).", "r²SCAN relaxation of the glass in our DFT code, 6 runs (120 atoms): 134 to 721 s each on 16 vCPUs (AMD EPYC, Intel Xeon).", "levels of the glass in our DFT code, once with HSE06 and twice with dielectric-dependent PBE0, 6 runs (120 atoms): 161 to 387 s each on 16 vCPUs (AMD EPYC, Intel Xeon).", "melt and quench of the insulator on the channel with PET-MAD, 10 runs (265 atoms): 806 to 1,830 s each on 16 vCPUs (AMD EPYC, Intel Xeon).", "r²SCAN relaxation of the stack in our DFT code, 10 runs (265 atoms): 168 to 644 s each on 16 vCPUs (AMD EPYC, Intel Xeon)."]}